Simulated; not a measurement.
{"film": "amorphous In–Zn oxide (In:Zn = 1:5)", "defect": "one F in place of an O", "series": "F atoms in place of O in amorphous In–Zn oxide (In:Zn = 1:5), from site to site", "method": "Plane-wave PAW DFT in our DFT code, at the one k-point (¼, ¼, ¼) and at the film's own fixed lattice. r²SCAN found the structures, with the middle of a smooth cutoff at 330 eV in the searches and then at 540 eV. HSE06, DD-PBE0 and HISS are single points at those structures, at 510 eV. DD-PBE0 has 1/ε∞ = 0.253 of exact exchange, by the film's calculated ε∞, and HISS is a double range-separated hybrid. An even number of electrons was relaxed without spin, and then tested for a lower magnetic state in r²SCAN, but not in the hybrids. \"HSE06, relaxed\" is no single point, but has each structure converged again in HSE06. At each charge DFT relaxed starting structures about the site. Where a first round of those gave a form of the wanted sort, with an even number of electrons, a learned potential proposed more. The lowest form of that sort was taken, which needn't be the lowest in the cell. Where hops were searched, it then settled, step by step, into any lower minimum that it reaches with its charge kept, either over less than 0.2 eV or, if that minimum is no hop away, by a way no higher than its lowest hop. The film wasn't annealed about it. At +1 it's the ion F⁻ at the chosen O's site, or within 2.5 Å of it. At −1, r²SCAN searched for a form that traps two further electrons on metals, of which one lies within 4.2 Å of that site or of the ion. Where there is none, or the level (+1/−1) lies over the conduction edge, it's a shallow donor as far as this search shows, and any such trap is at most metastable. Its starts had the ion at or beside its site, so that form and level are for an ion that has had no time to diffuse away. Parting into a neutral vacancy and a distant ion is often lower, and is estimated apart, where both were calculated. That adds the vacancy's formation energy to that of the added ion that is its cell's lowest in r²SCAN, with no interaction or barrier. Charge 0 wasn't searched, since all three traps of one electron that we tested gave it to the band in a larger cell. A formation energy has the Fermi level at the same method's conduction edge, counts F from ½F₂ and O from ½O₂ at rest, and has Kumagai and Oba's correction for a charge's images. A level (q/q′) is the Fermi level at which those charges' lowest forms tie. Unless they say otherwise, levels are counted from the same method's conduction edge in the perfect cell, with its atoms at rest, so a positive one is in the band. The valence edge is that cell's highest filled level, and a level under it means that the holes would rather be in the band. Two charges' forms may lie at different places, and what is calculated from both then includes the energy of that move. The edges are from a 2×2×2 mesh through Γ. Electrons that spread over more than a quarter of the atoms are the band's, and give no value. Atoms' charges and spins, lengths and harmonic wavenumbers are r²SCAN's, the last with all but the defect's own atoms held. A free energy adds the ideal gases, those atoms' modes and an O₂'s spin states, less the chosen O's three modes for each O of the film that those atoms include or replace, and no other change in the film's vibrations or edges. To see whether the glass itself had relaxed, each of r²SCAN's forms was undone and relaxed, which can miss a gain. A form one hop away wasn't, and may include one. It's the end of a hop that was recorded, and others may end lower. In, Ga and Zn count as bonded to O, F or N within 2.65, 2.35 and 2.5 Å, and to Cl within 0.35 more. Two anions are bonded within 2.1 Å, or 2.3 with Cl. A metal's count of O leaves out an added O₂. Its bond to O is broken or made if it passes that length by 0.15 Å on both sides. Coordinates are in Å from the middle of the defect's anions, or from the O that has most of a lone hole, as are a form's distances to the chosen site and to other forms. The film's change leaves out any atom that is added or taken out, with its bonds.", "film's_making": "The film is modelled by 6 cubic, periodic and stoichiometric cells of 150 atoms, with no surface and no hydrogen of their own. A learned potential cooled each from a melt, at 30 K/ps from 1,900 to 700 K, at no pressure. Most compositions were cooled more slowly, but those like this one then tend to crystallise. 2 more of this film's cells were dropped for beginning to crystallise. r²SCAN relaxed the cells to zero pressure, though a cube keeps a shear stress of about 1 GPa, and aged them: it put a vacancy (neutral, and +2) or a proton at each O, or a hydride beside each metal atom, relaxed, undid that and relaxed again, and kept any form that was over 0.04 eV lower with no O–O or metal–metal bond. A wider search can still find lower ones. A sputtered or ALD film isn't made so, and its structure may differ.", "known_errors": "At 30 sites of ten such defects in three compositions, r²SCAN's search was repeated with up to twice the starts and other random shakes. Of their 55 forms, 51 kept their energy within 0.05 eV. The other four differed by 0.3 to 0.5 eV (20 to 35% of r²SCAN's mean gap), two each way, so a search can miss a lower form. The two that fell were among the five traps beside F or Cl, so the level (+1/−1) may well be too high, there by 0.15 eV. In cells four times as large, relaxed again in r²SCAN at the lower cutoff and with no new search, 55 formation energies moved by 0.13 eV, and 39 levels by 0.12 (root mean squares; both about 9% of that gap). Those of charged added O, of two holes and of two trapped electrons moved by up to 0.5. At the same structures, 16 r²SCAN levels differed in VASP by 0.04 eV, and 47 formation energies by 0.08 (root mean squares; 3 and 6% of that gap). From each method's conduction edge, 27 two-electron levels of added O, and of N, F or Cl in an O's place, lay on average 0.60 eV higher in r²SCAN than in the RPA with G₀W₀'s edge, and 0.42 higher in HSE06 (20 and 14% of G₀W₀'s gap). DD-PBE0's and HISS's differed from the RPA's by 2 and 4% of it (root mean squares).", "lab_check": "No energy or level of this defect in an amorphous film was compared with a measurement, so those and their trends with composition are unchecked. In crystals, the enthalpies of making ZnF₂ and GaF₃ from their metals' oxides and F₂, with O₂ given off, were compared with measured ones, at 298 K and with r²SCAN's harmonic modes. HSE06's were 2.5% off (0.05 eV for each F; a root mean square), within our bar of 0.2 eV, r²SCAN's and DD-PBE0's 3%, and HISS's 6%. In crystalline In₂O₃ and ZnO, r²SCAN's search found no form that traps further electrons. That agrees with measured films of In₂O₃ and (Mg,Zn)O, in which F is a shallow donor, though most of their F gives no carrier. HSE06's gap of amorphous InGaZnO₄ is 21% under measured ones, and DD-PBE0's and HISS's are 8 to 9% over.", "cell": {"atoms": "In12 Zn60 O78", "side_Å": 12.24, "film's_density_g/cm³": 5.92}, "site": "cell 3, site 145 (InZn3), an O that was chosen at random, apart from its cell's others", "that_O_in_the_perfect_film": {"its_metals_(and_how_many_O_each_has)": "Zn at 2.02 Å (4 O), Zn at 2.04 Å (4 O), Zn at 2.05 Å (4 O), In at 2.30 Å (6 O)", "Bader_charge_e": -1.27, "electron's_potential_energy_over_the_mean_at_O_eV": -0.16, "atoms_within_3.5_Å_of_it_xyz": "O 0.00 0.00 0.00; Zn 0.41 0.91 1.76; Zn 1.24 -1.58 0.32; Zn -1.44 -1.45 0.14; In 0.00 0.95 -2.09; O -0.16 -2.95 -0.22; O 0.99 2.75 0.98; O -1.43 -1.75 2.17; O 0.19 -1.19 -2.90; O 2.66 -1.45 -0.95; Zn -2.87 1.21 -0.69; O -2.09 0.84 -2.35; O -1.08 1.40 2.85"}, "cell's_gap_eV": {"r²SCAN": 0.87, "HSE06": 1.99, "DD-PBE0": 2.71, "HISS": 2.87, "HSE06, relaxed": 2.01}, "calculated_static_permittivity_in_the_correction": 12.1, "charges": [{"charge": "+1", "starting_structures": "26", "it_is": "a fluoride ion", "its_anions": [{"atom": "F", "its_metals_(and_how_many_O_each_has)": "Zn at 2.10 Å (3 O), In at 2.34 Å (5 O), Zn at 2.37 Å (3 O)", "Bader_charge_e": -0.81}], "from_the_chosen_site_Å": 0.34, "film's_change": {"furthest_move": "Zn by 0.96 Å", "move_over_0.5_Å": "1 Zn"}, "atoms_within_3.5_Å_xyz": "F 0.00 0.00 0.00; Zn -1.15 -1.74 0.24; In 0.23 0.87 -2.16; Zn 0.78 0.83 2.08; Zn -2.60 1.03 -0.62; O 1.24 2.51 1.12; O -1.85 0.74 -2.32; O 0.44 -1.30 -2.79; O -1.12 -1.92 2.24; O 0.14 -3.18 -0.15; Zn 1.89 -2.65 0.43; O -0.84 1.23 2.94; O -3.12 0.25 1.17; O -2.68 -1.89 -0.93; Zn -2.09 -0.23 2.71; O 0.19 2.94 -1.76; O 2.92 -1.71 -0.84", "its_own_atoms'_wavenumbers_cm⁻¹": [256, 196, 147], "formation_energy_eV": {"r²SCAN": -1.21, "HSE06": -1.03, "DD-PBE0": -0.71, "HISS": -0.7, "HSE06, relaxed": -1.01}, "of_which_the_images'_correction_in_r²SCAN_eV": 0.13, "to_add_for_a_free_energy_eV": {"against": "1 bar of F₂ and 0.2 bar of O₂", "250 °C": -0.12, "400 °C": -0.16}}, {"charge": "−1", "starting_structures": "41, of which 29 shared their charge with a band, or had no bond to hold it", "it_is": "a fluoride ion, with two electrons trapped near it", "its_anions": [{"atom": "F", "its_metals_(and_how_many_O_each_has)": "Zn at 2.00 Å (2 O), Zn at 2.07 Å (4 O), Zn at 2.10 Å (3 O)", "Bader_charge_e": -0.8}], "trapped_electrons": {"of_the_highest_filled_level": "Zn with 2 O has 17% (and gains 0.56 e), In with 5 O has 8% (and gains 0.30 e), Zn with 3 O has 8% (and gains 0.22 e), Zn with 4 O has 6% (and gains 0.08 e)", "closest_of_those_metals": "Zn–Zn at 2.85 Å, against 3.41 in the perfect film"}, "from_the_chosen_site_Å": 1.88, "film's_change": {"furthest_move": "O by 1.77 Å", "move_over_0.5_Å": "1 O and 1 Zn", "bonds_broken": "2 Zn–O", "bonds_made": "1 Zn–O"}, "atoms_within_3.5_Å_xyz": "F 0.00 0.00 0.00; Zn -1.62 1.06 -0.49; Zn 1.42 1.48 -0.28; Zn 0.19 -1.92 -0.84; O 2.66 -0.09 0.04; O -0.49 2.80 -0.56; Zn 2.07 -1.43 1.49; O 0.80 -2.78 0.74; O -2.37 1.35 1.29; O 1.31 -1.54 -2.32; Zn -2.73 -1.47 -1.17; Zn -1.07 -2.88 1.35; O -2.72 -1.83 0.85; O 2.14 2.25 1.42; O 1.52 -0.48 3.06", "its_own_atoms'_wavenumbers_cm⁻¹": [369, 272, 165], "trapped_electrons'_Kohn–Sham_level_from_the_conduction_edge_eV": {"r²SCAN": -0.22, "HSE06": -0.86, "DD-PBE0": -1.53, "HISS": -1.38, "HSE06, relaxed": -0.82}, "formation_energy_eV": {"r²SCAN": 0.69, "HSE06": 0.41, "DD-PBE0": 0.1, "HISS": 0.18, "HSE06, relaxed": 0.37}, "of_which_the_images'_correction_in_r²SCAN_eV": 0.09, "to_add_for_a_free_energy_eV": {"against": "1 bar of F₂ and 0.2 bar of O₂", "100 °C": -0.06}}], "between_the_charges'_forms_in_r²SCAN_Å": {"+1 and −1": 2.1}, "levels_from_the_conduction_edge_eV": {"(+1/−1)": {"r²SCAN": 0.95, "HSE06": 0.72, "DD-PBE0": 0.41, "HISS": 0.44, "HSE06, relaxed": 0.69}}, "stablest_of_these_charges_at_the_conduction_edge,_before_any_hop": {"r²SCAN": "+1", "HSE06": "+1", "DD-PBE0": "+1", "HISS": "+1", "HSE06, relaxed": "+1"}, "those_methods_agree_on_it": true, "formation_energy_of_this_site's_bare_vacancy,_before_any_settling_elsewhere,_by_charge_eV": {"+2": {"r²SCAN": 3.32, "HSE06": 3.54, "DD-PBE0": 4.18, "HISS": 4.49, "HSE06, relaxed": 3.56}, "0": {"r²SCAN": 3.9, "HSE06": 3.72, "DD-PBE0": 3.75, "HISS": 4.16, "HSE06, relaxed": 3.71}}, "energy_of_filling_it_from_½F₂,_with_electrons_at_the_conduction_edge_eV": {"from charge 0 to +1": {"r²SCAN": -5.11, "HSE06": -4.75, "DD-PBE0": -4.46, "HISS": -4.87, "HSE06, relaxed": -4.73}, "from charge +2 to +1": {"r²SCAN": -4.53, "HSE06": -4.57, "DD-PBE0": -4.9, "HISS": -5.2, "HSE06, relaxed": -4.57}}, "if_it_parts_into_that_vacancy_and_a_distant_ion": {"added_ions_compared_in_this_cell": 2, "formation_energy_of_the_lowest_at_−1_eV": {"r²SCAN": -3.28, "HSE06": -3.44, "DD-PBE0": -3.77, "HISS": -4.28, "HSE06, relaxed": -3.45}, "its_sum_with_the_neutral_vacancy's_eV": {"r²SCAN": 0.62, "HSE06": 0.29, "DD-PBE0": -0.03, "HISS": -0.11, "HSE06, relaxed": 0.26}, "that_sum_over_the_searched_form_at_−1_eV": {"r²SCAN": -0.07, "HSE06": -0.12, "DD-PBE0": -0.13, "HISS": -0.3, "HSE06, relaxed": -0.11}, "level_(+1/−1)_with_that_sum,_from_the_conduction_edge_eV": {"r²SCAN": 0.92, "HSE06": 0.66, "DD-PBE0": 0.34, "HISS": 0.29, "HSE06, relaxed": 0.64}}, "notes": ["At charge −1 the ion lies 1.9 Å from its site, so that form may be better seen as an added ion near a neutral vacancy.", "At charge −1, in r²SCAN, the highest filled level lies over the conduction edge or within 0.3 eV of it, so in a larger cell the band may take its electrons.", "In r²SCAN, HSE06, DD-PBE0, HISS and relaxed HSE06 it's a shallow donor here, unless the ion can leave its site behind, and this form at −1 is at most metastable."], "note_on_the_runs": "A run of rough relaxations has up to four, with the time of all and the steps of the longest.", "run_times": ["rough r²SCAN relaxations of a search, in our DFT code, 29 runs (150 atoms): 36 to 1,837 s each on 4 vCPUs (AMD EPYC, Intel Xeon).", "relaxations with a learned potential, and not DFT (150 atoms): 6 s on one shared H100.", "r²SCAN relaxation and single point, in our DFT code, 3 runs (150 atoms): 183 to 280 s each on 8 vCPUs (AMD EPYC, Intel Xeon).", "single points in HSE06, DD-PBE0, HISS, with the search for lower states, in our DFT code, 3 runs (150 atoms): 37 to 41 s each on one H100.", "HSE06 relaxation and single point, in our DFT code, 3 runs (150 atoms): 21 to 32 s each on one H100.", "r²SCAN force constants by finite differences, in our DFT code, 3 runs (150 atoms): 194 to 325 s each on 8 vCPUs (AMD EPYC, Intel Xeon).", "the molecule F₂ in each method, with its modes, in our DFT code (2 atoms): 143 s on 8 vCPUs (AMD EPYC).", "the molecule O₂ in each method, in our DFT code (2 atoms): 44 s on one H200.", "single points in r²SCAN, HSE06, DD-PBE0, HISS, with the search for lower states, in our DFT code (150 atoms): 119 s on one H100.", "single points in HSE06, with the search for lower states, in our DFT code (150 atoms): 34 s on one H100."]}